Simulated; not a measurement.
{"formula": "Ta5N6", "space_group": "P6_3/mcm", "property": "plasma frequency and Fermi velocity", "method": {"name": "r²SCAN", "program": "The DFT code and BoltzTraP2 26.3.1", "known_error": "In our tests on 28 metals, its plasma frequencies missed the measured ones by 13% in the median and were mostly too high, most of all in the magnets Fe and FeSn, at 1.7 and 2.6 times the measured."}, "notes": ["BoltzTraP2 interpolated the bands from 1200 irreducible k-points. The sums over the Fermi surface are at 300 K, without spin–orbit coupling. The plasma frequency is Drude's, unscreened. All electrons are taken to have one mean free path λ, which isn't calculated. Correlations that make electrons heavier are left out."], "values": {"plasma_frequency_eV": 3.07, "rms_fermi_velocity_1e5_m_per_s": 3.29, "resistivity_times_mean_free_path_1e-16_ohm_m2": 18.0, "lowest_plasma_frequency_eV": 2.78, "highest_plasma_frequency_eV": 3.57, "resistivity_times_mean_free_path_along_best_axis_1e-16_ohm_m2": 13.6, "resistivity_times_mean_free_path_along_worst_axis_1e-16_ohm_m2": 21.6}, "structure": {"cell": {"a": 5.185, "c": 10.421}, "sites": [["Ta", "4d", "1/3", "2/3", 0], ["Ta", "6g", 0.3241, 0, 0.25], ["N", "12k", 0.3415, 0, 0.6214]], "relaxed_in": "r²SCAN", "starting_structure": "a measured one from the Crystallography Open Database"}, "ground_state": {"method": "r²SCAN", "program": "dft", "energy_above_hull_meV_per_atom": 18, "magnetic_order": "none"}, "notes_on_the_results": {"notes": ["The plasma frequency is 2.78 eV in the ab plane and 3.57 along c, with a root mean square of 3.07.", "The resistivity times λ is 21.6 × 10⁻¹⁶ Ω m² in the ab plane and 13.6 along c, with a harmonic mean of 18.0."]}, "run_times": {"this_property": ["r²SCAN single point with band energies, 9 runs (22 atoms, 256 k-points): from 15 s (bands at 36 k-points) to 86 s (bands at 1,200 k-points) on 16 vCPUs (AMD EPYC), summing to 5.1 min.", "BoltzTraP2, band interpolation and Boltzmann transport, 5 runs (22 atoms): from 2 s (6 bands, 36 irreducible k-points) to 13 s (7 bands, 1,200 irreducible k-points) on 4 vCPUs (AMD EPYC), summing to 24 s.", "Together these used 84 vCPU-minutes."]}}